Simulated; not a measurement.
{"formula": "Ba2PrUO6", "space_group": "I4/m", "property": "magnetic ground state among collinear orders", "method": {"name": "r²SCAN+U (U = 1 eV on uranium)", "program": "our DFT code", "known_error": "On oxides and halides of Ce and uranium we have tested it on only two measured magnets, which are too few to give its error."}, "notes": ["The moments are spins alone, and a site's is that within a sphere whose radius is about 0.4 of its atom's shortest bond.", "Pr is calculated as trivalent, with its 4f electrons held in the core, so their moment and levels are left out. Its PAW file is pslibrary's, regenerated with an added f projector that was set by agreement with VASP.", "Pr's filled 4f level can really lie above the anions' bands, and narrow the gap greatly.", "The moments on uranium are the spins alone, without the orbital moment, which opposes the spin and is usually as large or larger. The real moments on uranium, and their order, may be quite different, or they may vanish.", "The ground state's band edges weren't searched for again with spin–orbit coupling, so its gap with that may be too wide. VASP's runs for spin–orbit coupling didn't start from the ground state's filling of the orbitals, and with a U they may have ended in others.", "In our tests on UO₂, CeO₂ and CeF₃, the gap in r²SCAN+U was about 1 to 3 eV too narrow (against the measured gaps in Chen and Kaltsoyannis, J. Phys. Chem. C 126, 11426, 2022; Lukens et al., Chemical Science, 2023; and Itoh et al., Journal of Luminescence, 2009).", "With spin–orbit coupling a gap in r²SCAN+U is usually too narrow, so it needn't be nearer the real one than the gap without.", "The ground state's values with spin–orbit coupling are our DFT code's without it, plus the changes that VASP finds in r²SCAN+U, since our DFT code can't add it with our PAW files that hold 4f electrons in the core."], "caution": "Some of these results are doubtful; see the notes after them.", "structure": {"cell": {"a": 6.223, "c": 9.035}, "sites": [["Ba", "4d", 0, 0.5, 0.25], ["Pr", "2a", 0, 0, 0], ["U", "2b", 0, 0, 0.5], ["O", "4e", 0, 0, 0.2615], ["O", "8h", 0.1979, 0.3288, 0]], "relaxed_in": "r²SCAN+U (U = 1 eV on uranium)", "starting_structure": "a calculated one from the Alexandria database"}, "values": {"magnetic_order_without_4f_moments": "antiferromagnetic", "kind_of_order_is_decided_in_this_method": false, "net_moment_without_4f_moments_μB_per_formula_unit": 0.0, "site_moments_without_4f_moments_μB": {"U": [0.9, -0.9]}, "with_spin_orbit": {"sizes_of_spin_moments_without_4f_moments_μB": {"U": 0.89}}, "without_it_on_the_same_k_points": {"sizes_of_spin_moments_without_4f_moments_μB": {"U": 0.92}}, "list_of_orders": [{"order": "the ground state's order (spins opposed in half of the U–U pairs at 6.22 Å and half at 6.31 Å)", "energy_meV_per_magnetic_atom": -0.5}, {"order": "spins opposed in none of the U–U pairs at 6.22 Å and all at 6.31 Å", "energy_meV_per_magnetic_atom": -0.2}, {"order": "spins opposed in all of the U–U pairs at 6.22 Å and half at 6.31 Å", "energy_meV_per_magnetic_atom": 0.0}, {"order": "parallel spins", "energy_meV_per_magnetic_atom": 0}]}, "ground_state": {"method": "r²SCAN+U", "program": "our DFT code", "energy_above_hull_meV_per_atom": 0}, "notes_on_the_results": {"notes": ["The values with spin–orbit coupling rest on a further run, with no atom moved and the spins started along c. All the others leave it out. That run, and the one without it on the same k-points, are VASP's in r²SCAN+U, since our DFT code can't add it with our PAW files that hold 4f electrons in the core. VASP's hold them there too. A small change in an actinide's spin doesn't show that the coupling matters little.", "By their coarse meshes of k-points, the list's energies can be several meV off.", "Learned potentials relaxed some other structures of this formula and put them higher, and DFT didn't calculate them, so one may still be lower.", "The magnetic order is undecided, since the lowest states are too close to rank with confidence. One of them has a net moment of 1.0 μB per formula unit, and the values are for another. Spins are opposed in half of the U–U pairs at 6.22 Å and in half at 6.31 Å. The spins form alternating (101) layers, 5.1 Å apart. With its spins parallel, the net moment is 1.00 μB per formula unit, which counts the spin outside the spheres too.", "This is the lowest state found from five collinear starts. The list's distances and energies, per U, are from rougher runs with fewer k-points, on the structure relaxed from parallel spins. With the full k-points, and relaxed only where that promised a gain, this state lies 0.5 meV per U below parallel spins. Relaxing this order promised next to no gain, so its structure is the one to which the parallel start relaxed. The gap depends on the order: in r²SCAN+U and on the same k-points, another state, with a net moment of 1.0 μB per formula unit, has a gap that is 0.08 eV narrower. The list leaves out the state without moments, which lies at +858.", "The electrons with a U may settle in several states, and this is the lowest that a search found in this cell."]}}